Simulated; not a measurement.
{"formula": "LaNiBN", "space_group": "P4/nmm", "property": "vacancy", "of": {"defect": "N vacancy", "charge": 0}, "method": {"name": "r²SCAN supercell, relaxed in a fixed cell", "program": "dft", "known_error": "In 25 pure metals the vacancy's energy was 0.3 eV from the measured one on average and up to 1.1 eV off; no alloy or metallic compound was checked, and of magnetic compounds only two oxides, whose O vacancies were 0.3 and 0.9 eV too high."}, "notes": ["It is in a supercell of 64 atoms that repeats every 10.5 Å.", "In the compound the chemical potential of N is at most its element's, and wherever it is lower, the vacancy costs less by as much."], "caution": "Some of these results are doubtful; see the notes after them.", "structure": {"origin_choice": 2, "cell": {"a": 3.736, "c": 7.437}, "sites": [["La", "2c", 0.25, 0.25, 0.3231], ["Ni", "2a", 0.75, 0.25, 0], ["B", "2c", 0.25, 0.25, 0.8589], ["N", "2c", 0.25, 0.25, 0.6645]], "relaxed_in": "r²SCAN", "starting_structure": "a calculated one from the Materials Project"}, "values": {"formation_energy_with_its_atom_put_in_its_element_eV": 3.3, "the_same_with_no_atom_moved_eV": 3.64, "element_as": "N₂ molecules", "change_of_net_moment_muB": null}, "ground_state": {"method": "r²SCAN", "program": "dft", "energy_above_hull_meV_per_atom": 4, "magnetic_order": "none"}, "notes_on_the_results": {"notes": ["Relaxing moves the nearest atom, B, by 0.32 Å outwards.", "A learned potential (PET-OMat) gave DFT its first guess, and found no other low minimum by pushing the atoms around this vacancy. From the undistorted crystal, DFT reached the same energy.", "It came out with a moment of 0.9 μB, which isn't settled, since r²SCAN gives false moments to some non-magnetic metals."]}, "run_times": {"this_property": ["The learned potential PET-OMat, relaxations of a supercell with a vacancy (63 atoms, 1 defect position): 47 s on 16 vCPUs (AMD EPYC).", "r²SCAN relaxation in a fixed cell, 5 runs (3×3×3 k-mesh): from 39 s (63 atoms, 6 steps) to 1.7 min (63 atoms, spin-polarised, 5 steps) on 16 vCPUs (AMD EPYC), summing to 5.1 min.", "r²SCAN single point, 7 runs (63 atoms, spin-polarised): from 68 s (3×3×3 k-mesh) to 4.0 min (192 k-points) on 16 vCPUs (AMD EPYC), summing to 12 min.", "r²SCAN single point, 2 runs (8 atoms): 7 s (216 k-points) and 18 s (1,536 k-points) on 4 vCPUs.", "Together these used 4.8 vCPU-hours.", "Its runs, timed or not, include those on the perfect crystal, but not any shared ones behind its element's energy."]}}